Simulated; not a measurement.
{"formula": "C6H22Cl4N2Sn", "space_group": "P-1", "property": "electric field gradients and quadrupole couplings", "method": {"name": "r²SCAN+rVV10", "program": "dft", "known_error": "In our tests on 74 crystals, 83 quadrupole couplings of various elements lay typically 10% from the measured ones, and within 25% four times in five, though small ones can be far off."}, "notes": ["The gradients are for atoms at rest. Vzz is the tensor's principal value of largest size. A coupling is the size of eQVzz/h, for the isotope's tabulated quadrupole moment Q (Stone, IAEA, INDC(NDS)-0833, 2021). A site's number counts its element's sites in the structure's order.", "Spin–orbit coupling is left out, which can move the gradients at and beside Sn. In our tests it moved some heavy elements' by next to nothing, and Bi's in Bi₂Se₃ by over half.", "Our tests had no ²H, and no ¹⁴N in a molecule. Where water or a CH₃, NH₃ or NH₄ group turns, a measured coupling is an average, and can be far smaller.", "The remaining notes are on the crystal's structure and ground state.", "In a crystal of molecules, the gap in r²SCAN+rVV10 was typically 35 to 45% narrower than by G₀W₀ in our tests."], "caution": "Some of these results are doubtful; see the notes after them.", "structure": {"cell": {"a": 6.559, "b": 7.226, "c": 8.123, "alpha": 108.54, "beta": 98.49, "gamma": 93.7}, "sites": [["N", "2i", 0.2427, 0.6505, 0.2988], ["H", "2i", 0.0637, 0.731, 0.5003], ["H", "2i", 0.1202, 0.5585, 0.2089], ["H", "2i", 0.1979, 0.5216, 0.4902], ["H", "2i", 0.2013, 0.2808, 0.9135], ["H", "2i", 0.2186, 0.0443, 0.7602], ["H", "2i", 0.2417, 0.7875, 0.2836], ["H", "2i", 0.338, 0.7618, 0.5739], ["H", "2i", 0.3833, 0.1276, 0.9724], ["H", "2i", 0.4359, 0.4255, 0.2683], ["H", "2i", 0.4325, 0.3297, 0.6423], ["H", "2i", 0.4569, 0.5709, 0.1289], ["Sn", "1a", 0, 0, 0], ["C", "2i", 0.2077, 0.6677, 0.479], ["C", "2i", 0.2312, 0.1303, 0.8989], ["C", "2i", 0.4407, 0.5732, 0.2606], ["Cl", "2i", 0.1552, 0.6646, 0.8915], ["Cl", "2i", 0.2469, 0.0914, 0.3097]], "relaxed_in": "r²SCAN+rVV10", "starting_structure": "a measured one from the Crystallography Open Database"}, "values": {"sites": {"N": {"Vzz_1e21_V_per_m2": 2.07, "asymmetry": 0.95, "isotope": "14N", "quadrupole_coupling_size_MHz": 1.02, "highest_NQR_line_MHz": 1.01}, "H1": {"Vzz_1e21_V_per_m2": 2.7, "asymmetry": 0.07, "isotope": "2H", "quadrupole_coupling_size_MHz": 0.187, "highest_NQR_line_MHz": 0.143}, "H2": {"Vzz_1e21_V_per_m2": 2.71, "asymmetry": 0.04, "isotope": "2H", "quadrupole_coupling_size_MHz": 0.187, "highest_NQR_line_MHz": 0.142}, "H3": {"Vzz_1e21_V_per_m2": 2.77, "asymmetry": 0.07, "isotope": "2H", "quadrupole_coupling_size_MHz": 0.191, "highest_NQR_line_MHz": 0.147}, "H4": {"Vzz_1e21_V_per_m2": 2.83, "asymmetry": 0.02, "isotope": "2H", "quadrupole_coupling_size_MHz": 0.196, "highest_NQR_line_MHz": 0.148}, "H5": {"Vzz_1e21_V_per_m2": 2.91, "asymmetry": 0.01, "isotope": "2H", "quadrupole_coupling_size_MHz": 0.201, "highest_NQR_line_MHz": 0.151}, "H6": {"Vzz_1e21_V_per_m2": 2.61, "asymmetry": 0.03, "isotope": "2H", "quadrupole_coupling_size_MHz": 0.18, "highest_NQR_line_MHz": 0.136}, "H7": {"Vzz_1e21_V_per_m2": 2.69, "asymmetry": 0.07, "isotope": "2H", "quadrupole_coupling_size_MHz": 0.186, "highest_NQR_line_MHz": 0.143}, "H8": {"Vzz_1e21_V_per_m2": 2.85, "asymmetry": 0.01, "isotope": "2H", "quadrupole_coupling_size_MHz": 0.197, "highest_NQR_line_MHz": 0.148}, "H9": {"Vzz_1e21_V_per_m2": 2.71, "asymmetry": 0.07, "isotope": "2H", "quadrupole_coupling_size_MHz": 0.187, "highest_NQR_line_MHz": 0.143}, "H10": {"Vzz_1e21_V_per_m2": 2.71, "asymmetry": 0.08, "isotope": "2H", "quadrupole_coupling_size_MHz": 0.187, "highest_NQR_line_MHz": 0.144}, "H11": {"Vzz_1e21_V_per_m2": 2.81, "asymmetry": 0.06, "isotope": "2H", "quadrupole_coupling_size_MHz": 0.194, "highest_NQR_line_MHz": 0.149}, "Sn": {"Vzz_1e21_V_per_m2": -54.8, "asymmetry": 0.03}, "C1": {"Vzz_1e21_V_per_m2": 3.92, "asymmetry": 0.04}, "C2": {"Vzz_1e21_V_per_m2": 1.16, "asymmetry": 0.08}, "C3": {"Vzz_1e21_V_per_m2": 4.01, "asymmetry": 0.01}, "Cl1": {"Vzz_1e21_V_per_m2": 8.45, "asymmetry": 0.31, "Vzz_axis": "at 71° to the line to its nearest atom, an H", "isotope": "35Cl", "quadrupole_coupling_size_MHz": 16.7, "highest_NQR_line_MHz": 8.48}, "Cl2": {"Vzz_1e21_V_per_m2": 7.86, "asymmetry": 0.58, "Vzz_axis": "at 89° to the line to its nearest atom, an H", "isotope": "35Cl", "quadrupole_coupling_size_MHz": 15.5, "highest_NQR_line_MHz": 8.18}}}, "ground_state": {"method": "r²SCAN+rVV10", "program": "dft", "energy_above_hull_meV_per_atom": 75, "magnetic_order": "none"}, "notes_on_the_results": {"notes": ["By Löwdin's projections, Cl1's p orbital along the axis of Vzz holds 1.75 electrons, and the two across it 1.93 each on average; Cl2's p orbital along the axis of Vzz holds 1.76 electrons, and the two across it 1.92 each on average. These counts move charge from anions to cations, so they compare only between sites with like neighbours, and to about 0.03 electron. In our tests an imbalance of under 0.2 electron followed the gradient poorly.", "Where the asymmetry is near 1, Vzz's sign and axis say little.", "The remaining notes are on the crystal's structure and ground state.", "Its volume ends 6% smaller than in the measured structure from which it began. The calculation leaves out thermal and zero-point expansion."]}, "run_times": {"this_property": ["r²SCAN+rVV10 single point with electric field gradients (35 atoms, 120 k-points): 13 s on 16 vCPUs (AMD EPYC).", "r²SCAN+rVV10 single point (35 atoms, 120 k-points): 18 s on 16 vCPUs (AMD EPYC).", "Together these used 8.3 vCPU-minutes."]}}